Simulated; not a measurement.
{"formula": "K4BiIn3O8", "space_group": "R-3m", "property": "orbital make-up of the electronic states", "method": {"name": "r²SCAN, with Löwdin's projections of the states", "program": "our DFT code", "known_error": "In our tests on 61 crystals, our DFT code and VASP agreed within 0.05 eV on a centre and 1 point on a share nine times in ten, but another choice of orbitals often changes a share by 10 to 60% of itself, and typically moves a centre by 0.1 eV, or by 0.3 for an early metal's d and 0.7 for a metal's p."}, "notes": ["Our DFT code projects the states on free atoms' orbitals, made orthogonal by Löwdin's method, and our own script averages over energy, so counts and shares are approximate.", "A shell's centre is the mean energy of the middle 80% of its filled states, over all its element's atoms, and its marks are the means around their 10% and 90% points. Its count includes its share of the bonds, so a formally empty shell has one too.", "What a shell has below the lowest energy that is counted, as in the 2s bands of N, O and F, is left out, so its count can be short.", "Energies are from the valence-band top, and states are counted down to −12 eV, or −17 for K 3p, Bi 6s and In 5s. A shell may have gaps between its marks, so its centre is a mean and needn't be a level. Weight in a distant band can pull a mark far out, and the centre too.", "The shares of the highest filled and the lowest empty state are means over any states that are degenerate with them. Those within 0.3 eV can differ, since a flatter band nearby can outweigh that state.", "These states are calculated without spin–orbit coupling, which would split Bi 6p and In 5p.", "The remaining notes are on the crystal's structure and ground state.", "The gap of an oxide of Zn, Cd, In or tetravalent Sn in r²SCAN is often half the real one."], "caution": "Some of these results are doubtful; see the notes after them.", "structure": {"cell": {"a": 6.778, "c": 18.389}, "sites": [["K", "3a", 0, 0, 0], ["K", "9e", 0.5, 0, 0], ["Bi", "3b", 0, 0, 0.5], ["In", "9d", 0.5, 0, 0.5], ["O", "6c", 0, 0, 0.2287], ["O", "18h", 0.158, 0.842, 0.1035]], "relaxed_in": "r²SCAN", "starting_structure": "a calculated one from the Alexandria database"}, "values": {"filled_shells": {"K 3p": {"electrons_per_atom": 5.9, "centre_eV": -13.65, "lower_mark_eV": -14.2, "upper_mark_eV": -13.0}, "Bi 6s": {"electrons_per_atom": 1.7, "centre_eV": -8.51, "lower_mark_eV": -9.9, "upper_mark_eV": -0.2}, "Bi 6p": {"electrons_per_atom": 1.4, "centre_eV": -4.12, "lower_mark_eV": -4.9, "upper_mark_eV": -2.9}, "In 5s": {"electrons_per_atom": 0.6, "centre_eV": -5.49, "lower_mark_eV": -5.8, "upper_mark_eV": -4.9}, "In 5p": {"electrons_per_atom": 0.7, "centre_eV": -3.72, "lower_mark_eV": -4.8, "upper_mark_eV": -2.6}, "O 2p": {"electrons_per_atom": 5.0, "centre_eV": -2.81, "lower_mark_eV": -5.0, "upper_mark_eV": -1.6}}, "shares_within_0.3_eV_of_the_valence_band_top_percent": {"O 2p": 77, "Bi 6s": 18, "the rest": 4}, "shares_within_0.3_eV_of_the_conduction_band_bottom_percent": {"In 5s": 22, "O 2p": 21, "Bi 6s": 7, "Bi 6p": 1, "the rest": 49}, "shares_of_the_highest_filled_state_percent": {"O 2p": 78, "Bi 6s": 18, "the rest": 3}, "shares_of_the_lowest_empty_state_percent": {"In 5s": 21, "O 2p": 19, "Bi 6s": 9, "the rest": 51}}, "ground_state": {"method": "r²SCAN", "program": "our DFT code", "energy_above_hull_meV_per_atom": 48, "magnetic_order": "none"}, "notes_on_the_results": {"notes": ["The highest energy at which K 3p holds most of the states is −12.85 eV, and the next band begins 2.95 eV above that.", "The rest of the states lies in shells that aren't named, such as most elements' outer s, or in no orbital, as between the atoms. At the conduction-band bottom it is so large that the named shells are a poor description. Most metals' empty p shells aren't projected on, so their neighbours' counts and shares take in part of that weight."]}, "run_times": {"this_property": ["Our DFT code, r²SCAN single point with density of states (16 atoms, 5×5×5 k-mesh, 10×10×10 k-mesh for the density of states): 19 s on 16 vCPUs (Intel Xeon)."]}}